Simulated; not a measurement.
{"guest": "H", "face": "PtSi(011)", "about": "H on the face and between the atoms under it. That bears on whether it gathers at the face of a growing film of PtSi, or is buried in it. The face was cut from the crystal with a = 5.66, b = 3.63, c = 5.97 Å, with Si outermost.", "coverage": "1 H atom in the cell, or 1.3 on each nm²", "method": "Plane-wave PAW DFT in VASP 6.6.1, with its usual datasets at 450 eV. rev-vdW-DF2 made the structures, from the proposals of the learned potential PET-MAD. RPBE, BEEF-vdW and r²SCAN+rVV10 are single points on those, with all lengths scaled to each one's own lattice. The face is an ideal one, in a small cell with no other defect, and energies are electronic unless they say otherwise. The slab is Pt32Si32, 11.3 Å thick with its lowest 20 atoms held, in a cell of 0.79 nm² by 24.9 Å. Its k-mesh is 3×3 for structures and 4×4 shifted for energies, which are extrapolated from a Gaussian smearing of 0.2 eV, and have a dipole correction. The slab's runs have no spin, and each state was tested for a magnet from one start in rev-vdW-DF2. As the clean slab relaxed, an atom moved by 0.34 Å from the ideal cut. Against rev-vdW-DF2's, lengths are +0.7% in RPBE, +0.5% in BEEF-vdW, -0.5% in r²SCAN+rVV10. A depth is measured from the surface that a ball of radius 4 Å traces as it rolls over the film's nuclei. An atom is on the face where that is negative, shallow down to 2.37 Å, and deep from there to 4.73 Å.", "search": "PET-MAD relaxed 224 starts of the atom, on the face and under it, and found 28 minima that leave the other atoms on their sites. DFT relaxed the lowest few of each zone, and also started in up to three shallow holes where PET-MAD has no minimum. A zone's state is the lowest that ended there. Any structure in which whole planes of the film had slid was set aside, even if lower, since these values are for the unfaulted film. PET-MAD then tried 51 bands between near minima, and 48 pushes of the atom. A top is the highest saddle that DFT converged on the lowest route that was found between two states, and was followed down on both sides. A route may begin at any site on the face whose depth is less than −0.8 Å, since moves along the face are taken to be easier. A lower state or route may exist, and a hop this near the face needn't have the bulk's barrier. Last, as a test, each buried state with a film atom over 0.6 Å off its clean site was shaken at random, by about 0.08 Å an atom, and relaxed again. One such shake can miss an unstable state.", "known_errors": ["Our check against measurements, mostly quoted ones, had only lone atoms in pure metals, with no halogen and only two on a lattice site. It added the interstitials' zero-point energies. For the deepest H's energy against the enthalpy of solution in the bulk, in 14 cases (H), rev-vdW-DF2 was off by a mean 0.11 eV (24% of their mean size), and by 21% in the changes between them, which met our mark. The first figure is 42% in RPBE, 52% in BEEF-vdW and 23% in r²SCAN+rVV10. For the face's state against the deepest, beside the enthalpy of segregation, in 15 cases (C, S, Si and H), rev-vdW-DF2 was off by a mean 0.29 eV (23% of their mean size), and by 56% in the changes between them, which missed our mark. The first figure is 25% in RPBE, 25% in BEEF-vdW and 30% in r²SCAN+rVV10. Those on a lattice site were off by 0.70 eV (50%) and 0.75 eV (79%), against measurements that we had marked beforehand as weak.", "For the barriers against measured ones, most of which are of diffusion in the bulk and were set beside the inner hop's, in 15 cases (C, H, N and O), rev-vdW-DF2 was off by a mean 0.24 eV (18% of their mean size), and by 34% in the changes between them, which missed our mark. The first figure is 17% in RPBE, 19% in BEEF-vdW and 19% in r²SCAN+rVV10.", "In random samples, the differences between a case's states and tops moved by a mean 0.01 eV (1% of their mean size) and at most 0.10 eV, in 174 cases, with two more k-points each way in rev-vdW-DF2. Lone atoms' formation energies then moved by a mean 0.01 eV (1% of their mean size) and at most 0.14 eV, in 171 cases. The Bader charges' grid wasn't tested.", "Our DFT code, a second code with its own datasets, differed on the energies between states and tops by a mean 0.02 eV (1% of their mean size) and at most 0.14 eV, in 122 cases, and in r²SCAN+rVV10 by a mean 0.02 eV (1% of their mean size) and at most 0.15 eV, in 122 cases. It didn't repeat the formation energies.", "On lattice sites, a larger slab moved those differences in rev-vdW-DF2 by a mean 0.11 eV (13% of their mean size) and at most 0.53 eV, in 18 cases, and the formation energies by a mean 0.09 eV (5% of their mean size) and at most 0.59 eV, in 20 cases.", "Between the atoms, a larger slab moved those differences in rev-vdW-DF2 by a mean 0.08 eV (4% of their mean size) and at most 0.37 eV, in 9 cases, and the formation energies by a mean 0.05 eV (4% of their mean size) and at most 0.20 eV, in 9 cases.", "With three times the starts, on the same potential, 1 of 119 states and 1 of 15 tops were new or over 0.05 eV lower."], "states": {"on the face": {"formation_energy_eV": {"from": "½ H2, in the gas", "rev-vdW-DF2": -0.62, "RPBE": -0.57, "BEEF-vdW": -0.59, "r²SCAN+rVV10": -0.79, "range": "0.22 eV, 34% of their mean size", "signs": "agree"}, "in_rev-vdW-DF2": {"depth_Å": -1.5, "height_over_the_clean_face's_outermost_atoms_Å": 1.37, "nearest_neighbours_Å": {"Si": [1.5]}, "bader_charge_e": -0.57, "largest_move_of_a_film_atom_Å": 0.09, "strain_energy_of_the_film_without_its_guests_on_the_structures_mesh_eV": 0.05, "wavenumbers_cm-1": "521 595 2080", "it_and_its_neighbours_Å": "H 0.00 0.00 1.37; Si -0.20 -0.27 -0.08"}}, "shallow": {"formation_energy_eV": {"from": "½ H2, in the gas", "rev-vdW-DF2": 0.92, "RPBE": 0.99, "BEEF-vdW": 1.06, "r²SCAN+rVV10": 0.83, "range": "0.23 eV, 24% of their mean size", "signs": "agree"}, "energy_over_that_on_the_face_eV": {"rev-vdW-DF2": 1.54, "RPBE": 1.55, "BEEF-vdW": 1.65, "r²SCAN+rVV10": 1.62, "range": "0.11 eV, 7% of their mean size", "signs": "agree"}, "in_rev-vdW-DF2": {"depth_Å": 1.51, "height_over_the_clean_face's_outermost_atoms_Å": -2.45, "nearest_neighbours_Å": {"Pt": [1.78, 1.83], "Si": [2.2]}, "bader_charge_e": -0.03, "largest_move_of_a_film_atom_Å": 1.39, "strain_energy_of_the_film_without_its_guests_on_the_structures_mesh_eV": 0.63, "wavenumbers_cm-1": "540 873 1044", "it_and_its_neighbours_Å": "H 0.00 0.00 -2.45; Pt 1.27 -0.64 -1.39; Pt 0.02 0.47 -4.22; Si -0.94 -0.12 -0.47"}}, "deep": {"formation_energy_eV": {"from": "½ H2, in the gas", "rev-vdW-DF2": 1.4, "RPBE": 1.46, "BEEF-vdW": 1.57, "r²SCAN+rVV10": 1.45, "range": "0.17 eV, 12% of their mean size", "signs": "agree"}, "energy_over_that_on_the_face_eV": {"rev-vdW-DF2": 2.02, "RPBE": 2.02, "BEEF-vdW": 2.15, "r²SCAN+rVV10": 2.23, "range": "0.21 eV, 10% of their mean size", "signs": "agree"}, "in_rev-vdW-DF2": {"depth_Å": 4.4, "height_over_the_clean_face's_outermost_atoms_Å": -5.51, "nearest_neighbours_Å": {"Pt": [1.73, 1.78], "Si": [2.08]}, "bader_charge_e": -0.09, "largest_move_of_a_film_atom_Å": 0.42, "strain_energy_of_the_film_without_its_guests_on_the_structures_mesh_eV": 0.35, "wavenumbers_cm-1": "295 479 1524", "it_and_its_neighbours_Å": "H 0.00 0.00 -5.51; Pt 0.74 -0.19 -7.06; Pt -0.26 0.28 -3.78; Si -0.21 -1.99 -4.92"}}}, "barriers": {"rates": "By transition-state theory for one atom, at kT/h over the highest in free energy of the top and the two states, with no tunnelling or count of equivalent paths. Only that atom vibrates, harmonically and as in rev-vdW-DF2, with modes under 50 cm⁻¹ raised to that. At a top it has the two modes across its own motion.", "°C": [200, 300, 400], "from the face to the shallow state": {"route": "PET-MAD's route has 4 saddles, of which DFT tried the highest 4. DFT tried the tops of 3 routes.", "inward": {"barrier_eV": {"rev-vdW-DF2": 1.97, "RPBE": 2.02, "BEEF-vdW": 2.15, "r²SCAN+rVV10": 2.21, "range": "0.24 eV, 11% of their mean size"}, "rev-vdW-DF2_zero_point_change_to_the_top_eV": -0.1, "rev-vdW-DF2_prefactor_at_300_°C_per_s": "1.2e+13", "log10_rate_constant_per_s": {"rev-vdW-DF2": [-6.9, -3.4, -0.9], "RPBE": [-7.4, -3.8, -1.2], "BEEF-vdW": [-8.8, -4.9, -2.2], "r²SCAN+rVV10": [-9.4, -5.4, -2.6], "range": [2.5, 2.0, 1.7]}}, "outward": {"barrier_eV": {"rev-vdW-DF2": 0.44, "RPBE": 0.47, "BEEF-vdW": 0.5, "r²SCAN+rVV10": 0.59, "range": "0.15 eV, 30% of their mean size"}, "rev-vdW-DF2_zero_point_change_to_the_top_eV": -0.06, "rev-vdW-DF2_prefactor_at_300_°C_per_s": "1.3e+13", "log10_rate_constant_per_s": {"rev-vdW-DF2": [9.0, 9.8, 10.3], "RPBE": [8.7, 9.5, 10.1], "BEEF-vdW": [8.4, 9.2, 9.9], "r²SCAN+rVV10": [7.4, 8.4, 9.2], "range": [1.6, 1.4, 1.1]}}, "top_in_rev-vdW-DF2": {"depth_Å": 1.19, "height_over_the_clean_face's_outermost_atoms_Å": -2.2, "nearest_neighbours_Å": {"Pt": [1.74, 1.86, 2.11]}, "bader_charge_e": -0.02, "largest_move_of_a_film_atom_Å": 0.24, "strain_energy_of_the_film_without_its_guests_on_the_structures_mesh_eV": 0.28, "wavenumbers_cm-1": "379 1129", "it_and_its_neighbours_Å": "H 0.00 0.00 -2.20; Pt -1.11 0.55 -0.98; Pt -0.12 -0.05 -4.06; Pt 1.15 -1.24 -0.93"}, "minima_on_its_two_sides_in_rev-vdW-DF2": {"outer": {"is": "on the face", "depth_Å": -1.18, "eV_against_the_top_on_the_structures_mesh": -0.99}, "inner": {"is": "shallow", "depth_Å": 1.47, "eV_against_the_top_on_the_structures_mesh": -0.08}}}, "from the shallow state to the deep state": {"route": "PET-MAD's route has 2 saddles, of which DFT tried the highest 2. DFT tried the tops of 2 routes.", "inward": {"barrier_eV": {"rev-vdW-DF2": 0.75, "RPBE": 0.76, "BEEF-vdW": 0.76, "r²SCAN+rVV10": 0.91, "range": "0.16 eV, 20% of their mean size"}, "rev-vdW-DF2_zero_point_change_to_the_top_eV": 0.0, "rev-vdW-DF2_prefactor_at_300_°C_per_s": "8.3e+12", "log10_rate_constant_per_s": {"rev-vdW-DF2": [4.9, 6.3, 7.3], "RPBE": [4.7, 6.2, 7.2], "BEEF-vdW": [4.7, 6.2, 7.2], "r²SCAN+rVV10": [3.2, 4.9, 6.1], "range": [1.7, 1.4, 1.2]}}, "outward": {"barrier_eV": {"rev-vdW-DF2": 0.27, "RPBE": 0.29, "BEEF-vdW": 0.26, "r²SCAN+rVV10": 0.29, "range": "0.03 eV, 11% of their mean size"}, "rev-vdW-DF2_zero_point_change_to_the_top_eV": 0.01, "rev-vdW-DF2_prefactor_at_300_°C_per_s": "4.8e+12", "log10_rate_constant_per_s": {"rev-vdW-DF2": [9.7, 10.2, 10.6], "RPBE": [9.5, 10.0, 10.4], "BEEF-vdW": [9.8, 10.3, 10.7], "r²SCAN+rVV10": [9.4, 10.0, 10.4], "range": [0.4, 0.3, 0.3]}}, "top_in_rev-vdW-DF2": {"depth_Å": 3.2, "height_over_the_clean_face's_outermost_atoms_Å": -4.42, "nearest_neighbours_Å": {"Pt": [1.75, 1.75], "Si": [1.76]}, "bader_charge_e": -0.25, "largest_move_of_a_film_atom_Å": 0.32, "strain_energy_of_the_film_without_its_guests_on_the_structures_mesh_eV": 0.51, "wavenumbers_cm-1": "925 1566", "it_and_its_neighbours_Å": "H 0.00 0.00 -4.42; Pt -1.10 1.32 -4.10; Pt 1.49 -0.63 -3.74; Si -1.14 -1.13 -5.13"}, "minima_on_its_two_sides_in_rev-vdW-DF2": {"outer": {"is": "shallow", "depth_Å": 2.25, "eV_against_the_top_on_the_structures_mesh": -0.22}, "inner": {"is": "deep", "depth_Å": 4.4, "eV_against_the_top_on_the_structures_mesh": -0.27}}}}, "doubts": ["Some of these results are doubtful; see the notes after them."], "notes_on_the_results": {"doubts": ["The state on the face may be a magnet, as its test with spin gave no usable energy.", "The shallow state has one of the film's atoms 1.4 Å off its site, so its energy includes that rearrangement.", "The top before the deep state isn't on PET-MAD's lowest route, which gave none in DFT, so it may be too high. The path has a hump, at which no saddle was found."]}, "run_times": ["rev-vdW-DF2 single points on a crystal at several volumes in VASP (8 atoms): 790 s on 16 vCPUs (AMD EPYC).", "RPBE single points on a crystal at several volumes in VASP (8 atoms): 208 s on 16 vCPUs (AMD EPYC).", "BEEF-vdW single points on a crystal at several volumes in VASP (8 atoms): 862 s on 16 vCPUs (AMD EPYC).", "r²SCAN+rVV10 single points on a crystal at several volumes in VASP (8 atoms): 845 s on 16 vCPUs (AMD EPYC).", "a search with the learned potential PET-MAD, 6 runs (64 to 65 atoms): 22 to 2,354 s each on 16 vCPUs (AMD EPYC, Intel Xeon).", "rev-vdW-DF2 relaxation of a slab in VASP, with the learned potential PET-MAD choosing the steps, 15 runs (64 to 65 atoms): 315 to 3,169 s each on 16 vCPUs (AMD EPYC, Intel Xeon).", "rev-vdW-DF2 single point on a slab in VASP, with Bader's charges by critic2, 7 runs (64 to 65 atoms): 338 to 567 s each on 16 vCPUs (AMD EPYC, Intel Xeon).", "RPBE, BEEF-vdW and r²SCAN+rVV10 single points on a slab in VASP, 6 runs (64 to 65 atoms): 1,931 to 3,394 s each on 16 vCPUs (AMD EPYC, Intel Xeon).", "rev-vdW-DF2 test for spin in VASP (64 atoms): 1,245 s on 16 vCPUs (AMD EPYC).", "rev-vdW-DF2 test for spin, force constants of a guest, and single point without it in VASP, 6 runs (65 atoms): 2,690 to 6,226 s each on 16 vCPUs (AMD EPYC, Intel Xeon).", "rev-vdW-DF2 search for a saddle in VASP, with the learned potential PET-MAD choosing the steps, 12 runs (65 atoms): 959 to 2,147 s each on 16 vCPUs (AMD EPYC, Intel Xeon).", "rev-vdW-DF2 band between two minima in VASP, with the learned potential PET-MAD choosing the steps, 5 runs (65 atoms): 1,095 to 9,255 s each on 32 vCPUs (AMD EPYC, Intel Xeon).", "rev-vdW-DF2 relaxations from a saddle's two sides in VASP, with the learned potential PET-MAD choosing the steps, 2 runs (65 atoms): 2,417 to 3,529 s each on 16 vCPUs (AMD EPYC, Intel Xeon).", "rev-vdW-DF2 relaxation of a molecule, and its single points in four functionals, in VASP (2 atoms): 132 s on 16 vCPUs (AMD EPYC)."]}